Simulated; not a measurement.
{"formula": "HfPd5P", "space_group": "P4/mmm", "property": "electric field gradients and quadrupole couplings", "method": {"name": "r²SCAN", "program": "dft", "known_error": "In our tests on 74 crystals, 83 quadrupole couplings of various elements lay typically 10% from the measured ones, and within 25% four times in five, though small ones can be far off."}, "notes": ["The gradients are for atoms at rest. Vzz is the tensor's principal value of largest size. A coupling is the size of eQVzz/h, for the isotope's tabulated quadrupole moment Q (Stone, IAEA, INDC(NDS)-0833, 2021). A site's number counts its element's sites in the structure's order.", "Spin–orbit coupling is left out, which can move the gradients at and beside Hf. In our tests it moved some heavy elements' by next to nothing, and Bi's in Bi₂Se₃ by over half."], "caution": "Some of these results are doubtful; see the notes after them.", "structure": {"cell": {"a": 3.976, "c": 6.884}, "sites": [["Hf", "1a", 0, 0, 0], ["Pd", "1c", 0.5, 0.5, 0], ["Pd", "4i", 0, 0.5, 0.292], ["P", "1d", 0.5, 0.5, 0.5]], "relaxed_in": "r²SCAN", "starting_structure": "a calculated one, made by putting other elements into a structure from the Materials Project or the Crystallography Open Database and relaxing it with the learned potential PET-OMat"}, "values": {"sites": {"Hf": {"Vzz_1e21_V_per_m2": -0.43, "asymmetry": 0.0, "Vzz_axis": "along c", "isotope": "177Hf", "quadrupole_coupling_size_MHz": 34.9, "highest_NQR_line_MHz": 7.47}, "Pd1": {"Vzz_1e21_V_per_m2": null}, "Pd2": {"Vzz_1e21_V_per_m2": null}, "P": {"Vzz_1e21_V_per_m2": 3.27, "asymmetry": 0.0}}}, "ground_state": {"method": "r²SCAN", "program": "dft", "energy_above_hull_meV_per_atom": 0, "magnetic_order": "none"}, "notes_on_the_results": {"notes": ["In 10²¹ V/m², Vzz comes out as −7.4 (asymmetry 0.00) at Pd1 and +2.89 (asymmetry 0.70) at Pd2. That isn't given as a value, since it's what is left of large parts that cancel, on which our codes have disagreed.", "At P, a coarser mesh of k-points may change the gradient by up to a quarter, or by 0.04 × 10²¹ V/m² where it is small."]}, "run_times": {"this_property": ["r²SCAN single point with electric field gradients (7 atoms, 3,600 k-points): 13 s on 16 vCPUs (AMD EPYC).", "r²SCAN single point with electric field gradients (7 atoms, 1,690 k-points): 24 s on 4 vCPUs (AMD EPYC).", "Together these used 5.1 vCPU-minutes."]}}